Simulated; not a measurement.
{"formula": "PtGe2Te2Se2", "space_group": "C2/m", "property": "refractive index and optical absorption", "method": {"name": "r²SCAN+rVV10 by independent particles, moved to HSE06's gap, without excitons, local fields, phonons or spin–orbit coupling", "program": "dft", "known_error": "In our tests on 54 crystals with direct gaps over 1.2 eV, it missed the refractive index measured below the gap by 3% on average, while Abbe numbers were about a quarter too high, and absorption near the edge was often only half the measured."}, "notes": ["The onsets share the error of HSE06's gap. In our tests on nine compounds of Pd, Pt or Ir without moments, none an oxide, fluoride or chloride, HSE06 missed the measured gap by 0.3 eV on average, either way.", "The remaining notes are on the crystal's structure and ground state.", "Without spin–orbit coupling, a narrow gap in r²SCAN+rVV10 of a compound of Sb, Te, Hg or Tl can be too wide as well as too narrow."], "structure": {"cell": {"a": 11.452, "b": 3.821, "c": 9.067, "beta": 116.64}, "sites": [["Pt", "2a", 0, 0, 0], ["Ge", "4i", 0.2392, 0, 0.1893], ["Te", "4i", 0.4727, 0, 0.187], ["Se", "4i", 0.1878, 0, 0.6204]], "relaxed_in": "r²SCAN+rVV10", "starting_structure": "a calculated one from the Alexandria database"}, "values": {"refractive_index_at_long_wavelengths": 4.33, "electronic_permittivity": 18.8, "refractive_index_at_589_nm": 4.8, "refractive_index_at_589_nm_by_polarisation": {"at 52° from a": 4.48, "at 26° from c": 4.8, "along b": 5.28}, "birefringence_at_long_wavelengths": 1.352, "birefringence_at_589_nm": 0.796, "abbe_number": null, "onset_of_direct_absorption_at_1_per_μm_eV": 0.57, "onset_above_band_gap_eV": 0.13, "onset_of_direct_absorption_at_10_per_μm_eV": 1.27, "direct_absorption_at_589_nm_per_μm": 61, "efficiency_of_an_ideal_solar_cell_0.5_μm_thick_by_direct_absorption_percent": 10.3}, "ground_state": {"method": "r²SCAN+rVV10", "program": "dft", "energy_above_hull_meV_per_atom": 61, "magnetic_order": "none"}, "notes_on_the_results": {"notes": ["Every transition is moved up by 0.33 eV, which makes the least direct gap 0.51 eV, as in HSE06. The band gap in HSE06 is 0.44 eV, and without phonons nothing is absorbed between the two.", "The transition across r²SCAN+rVV10's least direct gap, at Γ, is allowed: its Kane energy 2|p|²/m is 1.58 eV, as a mean over polarisations.", "Some polarisation reaches 1 per μm at 0.51 eV, and at 1.09 eV all of them do, a spread of 0.58 eV. The first polarisation lies at 22° from a and the last at 53° from c, 86° apart.", "Up to 8 eV, the mean ε₂, smoothed by 0.1 eV, has peaks of 27 at 2.1 eV and 12 at 5.1 eV.", "Light of 589 nm lies above the direct gap, so the index there is the real part of a complex one, which we haven't tested and which can change fast with the wavelength. The mean index doesn't rise from 656 nm to 486, where it is 5.06 and 3.18, so it has no Abbe number.", "Sunlight (AM1.5G) offers 66.8 mA/cm² above the band gap of 0.44 eV, of which a film 500 nm thick on a mirror, with no reflection at its front, absorbs 60.1 by direct transitions. With only the radiative loss of a perfect absorber with that gap, a film's efficiency would be 10.3%. That is as uncertain as the absorption near the edge.", "The shift exceeds the gap that it corrects, so the strength of the absorption near the edge is uncertain. Local fields would lower the index and the absorption most for light polarised perpendicular to its layers. In our tests on four layered semiconductors, that index less the one within the layers was 0.2 to 0.6 too high, so a large birefringence may be half the real one, and a small one many times too small or of the wrong sign. If p, d or f levels of Pt and Te form a band edge, spin–orbit coupling mixes them, which can shrink the spread between polarisations."]}, "run_times": {"this_property": ["HSE06 single point with band energies, 2 runs (7 atoms, 108 k-points): 29 s (bands at 5 k-points) and 34 s (bands at 8 k-points) on 16 vCPUs (AMD EPYC).", "HSE06 single point (7 atoms, 108 k-points): 77 s on 16 vCPUs (AMD EPYC).", "r²SCAN+rVV10 single point with independent-particle optics, 2 runs (7 atoms, 200 k-points): 29 s (1 k-point for the optics, 15 empty bands) and 20 min (38 empty bands, k·p interpolation between the k-points) on 4 vCPUs (AMD EPYC).", "Together these used 2.0 vCPU-hours."]}}